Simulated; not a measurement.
{"formula": "Sr3VN3", "space_group": "Cmcm", "property": "band gap", "method": {"name": "HSE06, without phonons or spin–orbit coupling, but for the values that name the coupling", "program": "dft", "known_error": "In our tests on 150 semiconductors to which it gave 1 to 4 eV, HSE06 missed the measured gap by 0.3 eV on average, and was up to about 1 eV too narrow in ionic ones."}, "notes": ["Coordinates of k are in the reciprocal axes of the conventional cell."], "structure": {"cell": {"a": 8.889, "b": 10.87, "c": 5.413}, "sites": [["Sr", "4c", 0, 0.1093, 0.25], ["Sr", "8g", 0.208, 0.384, 0.25], ["V", "4c", 0, 0.7012, 0.25], ["N", "4c", 0, 0.8691, 0.25], ["N", "8g", 0.1833, 0.6292, 0.25]], "relaxed_in": "r²SCAN", "starting_structure": "a calculated one from the Open Quantum Materials Database"}, "values": {"band_gap_eV": 1.82, "gap_type": "indirect", "valence_top_at": "zone-boundary point k = (0, 1, 0.5)", "conduction_bottom_at": "Γ", "least_direct_gap_eV": 2.21, "least_direct_gap_at": "zone-boundary point k = (0, 0, 0.5)", "band_gap_with_spin_orbit_eV": 1.82}, "ground_state": {"method": "r²SCAN", "program": "dft", "energy_above_hull_meV_per_atom": 65, "band_gap_eV": 1.06, "magnetic_order": "none"}, "notes_on_the_results": {"notes": ["Spin–orbit coupling doesn't change the gap in r²SCAN on this structure, and so is taken not to change HSE06's."]}, "run_times": {"this_property": ["HSE06 single point with band energies (14 atoms, 54 k-points, bands at 5 k-points): 18 s on 16 vCPUs (AMD EPYC).", "r²SCAN+SOC single point with band energies (14 atoms, 48 k-points, with a search for the band edges over many further k-points): 12 s on 16 vCPUs (AMD EPYC).", "Together these used 8.0 vCPU-minutes.", "Of these, the runs added for a study of the band edges with spin–orbit coupling (methods run: r²SCAN+SOC) used 3.2 vCPU-minutes.", "A calculation may also rest on runs that weren't added for it."]}}